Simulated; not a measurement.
{"formula": "La3Al", "space_group": "P6_3/mmc", "property": "surface energy and work function", "of": {"face": "(0 0 0 1)", "termination": "La3Al, with La3Al at 2.72 Å beneath it as cut"}, "method": {"name": "r²SCAN on a slab", "program": "dft", "known_error": "In our r²SCAN tests, work functions were 0.2 eV too low on average and up to 0.7 (37 faces of 16 crystals), and five elements' mean surface energies within 21% of measurement; compounds' are untested."}, "notes": ["The surface stress is rough: in our test on one face of a metal, it went from 0.8 to 1.9 N/m with the mesh and the thickness.", "The cut breaks 13.2 La–Al (3.31 Å) and 13.2 La–La (3.56 Å) bonds per nm², for the two new faces together.", "The slab is bare and stoichiometric. A learned potential (PET-OMat) chose its cut and starting positions, from which r²SCAN relaxed it. A reconstruction may have been missed, and no other thickness was tried."], "caution": "The crystal's structure or ground state is in some doubt; see the notes after the results.", "values": {"surface_energy_J_per_m2": 0.84, "work_function_eV": 3.18, "tensile_surface_stress_averaged_over_directions_N_per_m": 1.1, "outer_atoms_move_out_from_slab_middle_A": {"La": -0.01, "Al": -0.11}}, "structure": {"cell": {"a": 7.251, "c": 5.438}, "sites": [["La", "6h", 0.8175, 0.635, 0.25], ["Al", "2c", "1/3", "2/3", 0.25]], "relaxed_in": "r²SCAN", "starting_structure": "a calculated one from the Materials Project", "slab": {"atoms": 24, "thickness_A": 16.3, "surface_cell": {"a": 7.25, "b": 7.25, "gamma": 120.0}}}, "ground_state": {"method": "r²SCAN", "program": "dft", "energy_above_hull_meV_per_atom": 0, "magnetic_order": "none"}, "notes_on_the_results": {"notes": ["The remaining notes are on the crystal's structure and ground state.", "Learned potentials relaxed some other structures of this formula and put them higher, and DFT didn't calculate them, so one may still be lower."]}, "run_times": {"this_property": ["The learned potential PET-OMat, first guess at the structure, which DFT may not use (8 atoms): 7 s on 4 vCPUs (AMD EPYC).", "The learned potential PET-OMat, screening and relaxations of candidate slabs, 3 runs (at most 112 atoms): from 28 s (1 face) to 2.9 min (12 faces) on 16 vCPUs (AMD EPYC), summing to 4.2 min.", "r²SCAN relaxation in a fixed cell, 3 runs (24 atoms, cell with vacuum): from 71 s (25 k-points, 5 steps) to 2.8 min (25 k-points, 8 steps) on 4 vCPUs, summing to 5.7 min.", "r²SCAN single point, 5 runs: from 17 s (8 atoms, 768 k-points) to 2.7 min (24 atoms, 80 k-points, cell with vacuum) on 4 vCPUs, summing to 4.8 min.", "r²SCAN single point (24 atoms, 64 k-points, cell with vacuum): 62 s on 16 vCPUs (Intel Xeon).", "Together these used 2.1 vCPU-hours.", "These runs were for 3 cuts of its faces together."]}}